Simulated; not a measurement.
{"formula": "SnGeO3", "space_group": "C2/c", "property": "lattice thermal conductivity", "of": {"temperature_K": 300}, "method": {"name": "the phonons' Boltzmann equation with three-phonon, four-phonon and isotope scattering, and wave-like tunnelling between branches, on forces from r²SCAN", "program": "The DFT code, phono3py 4.13 and FourPhonon 1.3, with our own scripts for the force constants", "known_error": "In our test of r²SCAN near 300 K on 7 crystals with such strongly damped phonons, it was typically a factor of 1.4 from the measured value, and mostly too low."}, "notes": ["The crystal is taken as perfectly ordered, and any mixing of its elements on one kind of site, as in a solid solution, would usually lower the conductivity, and greatly if their masses differ widely.", "The conductivity is a mean over directions, for the perfect lattice as it is at 0 K, whether or not that survives to this temperature.", "The force constants were fitted to the forces in 70 randomly displaced supercells, with Born charges found by perturbation theory with r²SCAN.", "The strongest bonds set the cubic forces' share, which says little of a loosely held atom.", "The carriers' medians are weighted by the heat that each mode carries, and that of the free path needn't be the product of the other two. These medians follow whichever modes still carry the heat, so more scattering can raise them.", "Branches are counted from the lowest at each wavevector.", "The phonons' mesh has 350 wavevectors, and a listed mode's share of the heat is that of all its equivalent wavevectors together. The modes nearest Γ also stand for the longer waves that the mesh misses, so their shares, and those of the lowest frequencies, depend on the mesh. The four-phonon rates are sampled at random, so the lifetime and share of a mode that is scattered mostly that way can be far off.", "Tunnelling between branches is in the conductivity, and is left out of the shares of the heat and of the medians.", "An element's sites are numbered in the order in which the structure lists them.", "Wavevectors q are in the reciprocal axes of the conventional cell.", "The values leave out spin–orbit coupling.", "The remaining notes are on the crystal's structure and ground state.", "The gap in r²SCAN is typically 20 to 30% too narrow, by our tests."], "caution": "Some of these results are doubtful; see the notes after them.", "values": {"conductivity_W_per_m_K": 2.9, "conductivity_by_axis_W_per_m_K": {"a": 3.2, "b": 2.1, "c": 3.2}, "principal_conductivities_W_per_m_K": [2.1, 2.9, 3.6], "isotopically_pure_conductivity_W_per_m_K": 2.9, "conductivity_in_100_nm_grains_W_per_m_K": 2.3, "conductivity_by_axis_within_one_100_nm_grain_W_per_m_K": {"a": 2.5, "b": 1.5, "c": 2.8}, "frequency_below_which_heat_is_carried_in_100_nm_grains_cm-1": {"50%": 63, "90%": 306}, "percent_of_heat_by_the_lowest_three_branches_in_100_nm_grains": 52, "lattice_thermal_diffusivity_mm2_per_s": 1.3, "isochoric_heat_capacity_MJ_per_m3_K": 2.22, "heat_carriers": {"median_free_path_nm": 15, "median_speed_km_per_s": 2.4, "median_lifetime_ps": 6.1, "percent_of_heat_capacity_that_carries_half_the_heat": 1.2}, "frequency_below_which_heat_is_carried_cm-1": {"50%": 49, "90%": 262}, "percent_of_heat_by_frequency_cm-1": {"0 to 50": 51, "50 to 100": 25, "100 to 150": 7, "150 to 200": 3, "200 to 250": 3, "250 to 300": 3, "300 to 350": 1, "350 to 400": 2, "over 400": 5}, "percent_of_heat_by_branch": {"1": 27, "2": 20, "3": 16, "4": 6, "5": 3, "6": 2, "7 to 60": 27}, "modes_that_carry_the_most_heat": [{"branch": 3, "at": "q = (0, 1/5, 0)", "equivalent_wavevectors": 2, "frequency_cm-1": 27, "speed_km_per_s": 3.9, "lifetime_ps": 49, "percent_of_heat": 4.4}, {"branch": 2, "at": "q = (1/5, 0, 0)", "equivalent_wavevectors": 2, "frequency_cm-1": 19, "speed_km_per_s": 3.0, "lifetime_ps": 63, "percent_of_heat": 3.0}, {"branch": 3, "at": "q = (1/5, 0, 0)", "equivalent_wavevectors": 2, "frequency_cm-1": 35, "speed_km_per_s": 5.6, "lifetime_ps": 18, "percent_of_heat": 2.9}, {"branch": 1, "at": "q = (1/5, 1/5, 0)", "equivalent_wavevectors": 4, "frequency_cm-1": 19, "speed_km_per_s": 2.3, "lifetime_ps": 46, "percent_of_heat": 2.4}, {"branch": 2, "at": "q = (1/5, 1/5, 0)", "equivalent_wavevectors": 4, "frequency_cm-1": 27, "speed_km_per_s": 2.9, "lifetime_ps": 27, "percent_of_heat": 2.2}, {"branch": 1, "at": "q = (0, 1/5, 0)", "equivalent_wavevectors": 2, "frequency_cm-1": 16, "speed_km_per_s": 2.4, "lifetime_ps": 58, "percent_of_heat": 2.0}, {"branch": 1, "at": "q = (0, 0, 1/7)", "equivalent_wavevectors": 2, "frequency_cm-1": 21, "speed_km_per_s": 2.5, "lifetime_ps": 40, "percent_of_heat": 1.8}, {"branch": 1, "at": "q = (1/5, 0, 0)", "equivalent_wavevectors": 2, "frequency_cm-1": 17, "speed_km_per_s": 2.7, "lifetime_ps": 47, "percent_of_heat": 1.7}], "heat_capacity_weighted_anharmonic_linewidth_percent_of_frequency": 4.6, "cubic_forces_at_classical_thermal_displacements_percent_of_harmonic": 16, "four_phonon_percent_of_heat_carrying_phonons_scattering": 17, "tunnelling_percent_of_conductivity": 17}, "structure": {"cell": {"a": 10.911, "b": 9.821, "c": 5.621, "beta": 103.81}, "sites": [["Sn", "4e", 0, 0.1386, 0.25], ["Sn", "4e", 0, 0.6454, 0.25], ["Ge", "8f", 0.2472, 0.3934, 0.259], ["O", "8f", 0.114, 0.2, 0.6435], ["O", "8f", 0.1155, 0.2924, 0.1412], ["O", "8f", 0.2436, 0.4825, 0.5308]], "relaxed_in": "r²SCAN", "starting_structure": "a calculated one from the Open Quantum Materials Database"}, "ground_state": {"method": "r²SCAN", "program": "dft", "energy_above_hull_meV_per_atom": 104, "magnetic_order": "none"}, "notes_on_the_results": {"notes": ["The direction of the lowest principal value lies along b.", "The conductivity would be 18% higher without four-phonon scattering, and 1% lower in the relaxation-time approximation.", "Our own correction for the longest sound waves, which phono3py's mesh samples poorly, gives 11% of the conductivity.", "The grains' walls are taken to scatter every phonon. The conductivity in grains includes 0.50 W/(m K) of tunnelling, which was calculated again with the walls' scattering added to the modes' widths. The values by axis within one grain include tunnelling.", "Tunnelling isn't calculated again for the mean values without four-phonon scattering and with one isotope of each element, but is held at 0.50 W/(m K).", "By the fitted force constants, the lowest optical mode at Γ is 43 cm⁻¹, with 78% of its kinetic energy on Sn (41% on Sn1 and 37% on Sn2) and 15% on O; and the lowest mode of the waves that double the cell, at q = (1/2, 1/2, 0), is 40 cm⁻¹, with 48% of its kinetic energy on Sn (25% on Sn2 and 24% on Sn1), 30% on Ge and 22% on O (14% on O3). A mode can be low because its atoms are heavy, so these shares needn't show which atom is held most loosely.", "At 300 K its phonons are strongly damped. Heat then also shifts their frequencies, which is left out, and can change the value by a third or more.", "A separate calculation of its harmonic spectrum, by frozen waves, found no imaginary mode at its own wavevectors.", "The remaining notes are on the crystal's structure and ground state.", "Another structure of this formula, one from OQMD in space group R-3, lies 102 meV per atom below the crystal."]}, "run_times": {"this_property": ["Drawing of randomly displaced supercells: 2 s on 4 vCPUs (AMD EPYC).", "r²SCAN single point, 74 runs: from 5 s (60 atoms, 6 k-points) to 97 s (100 atoms, 12 k-points) on 16 vCPUs, summing to 22 min.", "r²SCAN DFPT permittivity and Born charges with their ground state (20 atoms, 60 k-points, further k-points of its own for the field's response): 37 s on 16 vCPUs (AMD EPYC).", "phono3py and FourPhonon, phonon Boltzmann transport with three-phonon scattering and randomly sampled four-phonon processes, after a fit of force constants to given forces (20 atoms, 350 three-phonon q-points): 6.7 min on 16 vCPUs (AMD EPYC).", "Together these used 7.7 vCPU-hours."]}}